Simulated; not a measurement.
{"formula": "Ba3Ge2Te6", "space_group": "I4/mmm", "property": "optical response and colour of a metal", "method": {"name": "r²SCAN+rVV10", "program": "dft", "known_error": "In our tests on 21 metals, its reflectance near 633 nm missed the measured one by 4 percentage points in the median, but by 19 to 28 in copper, TiN and AuAl₂, and in an earlier test by 38 in VN."}, "notes": ["The spectrum is that of independent particles, without local fields or spin–orbit coupling. The free electrons' damping isn't calculated, but taken as 0.1 eV. The transitions between bands are smeared by 0.1 eV, and their lifetimes, which would smooth peaks and dips, are left out.", "A reflectance is a flat surface's at normal incidence, and the colour is that of its mirror reflection in daylight. They and ε are means over polarisations. The film is free-standing and has that mean ε, and the sunlight is AM1.5G. The sphere is far smaller than the wavelength, and a value for a range is a mean over photon energy. The dip is the lowest clear local minimum from 390 to 750 nm, and its place is only rough.", "The lowest plasmon is taken as the first energy at which ε₁ rises through zero with an ε₂ under 2, or under 5 if that zero is sharp. The strongest peak of energy loss can lie far higher. Over 8 eV ε₁ often grazes zero, so the plasmon can be many eV wide, and another zero could have counted. Its energy hasn't been tested against measurement."], "structure": {"cell": {"a": 5.436, "c": 27.625}, "sites": [["Ba", "2a", 0, 0, 0], ["Ba", "4e", 0, 0, 0.1722], ["Ge", "4e", 0, 0, 0.3929], ["Te", "4e", 0, 0, 0.2985], ["Te", "8g", 0, 0.5, 0.0836]], "relaxed_in": "r²SCAN+rVV10", "starting_structure": "a calculated one from the Alexandria database"}, "values": {"unscreened_plasma_energy_of_free_electrons_eV": 3.24, "least_unscreened_plasma_energy_over_polarisations_eV": 0.52, "polarisation_of_plasmon_and_onset": "across c", "lowest_plasmon_eV": 12.67, "interband_onset_eV": null, "reflectance_percent": {"450 nm": 23, "550 nm": 25, "633 nm": 22, "650 nm": 24}, "permittivity_at_633_nm": {"ε1": 4.0, "ε2": 2.9}, "dip_in_reflectance": {"wavelength_nm": 610, "reflectance_percent": 20}, "interband_ε2": {"0.5 eV": 6.5, "0.75 eV": 4.3, "1 eV": 2.8, "1.25 eV": 3.0, "1.5 eV": 4.8, "2 eV": 2.6, "3 eV": 3.8, "5 eV": 8.9}, "colour_CIELAB": {"L*": 56, "a*": -5, "b*": 0, "C*": 5}, "sunlight_absorbed_by_an_opaque_piece_percent": 67, "daylight_through_a_10_nm_film_percent": 67, "width_of_hyperbolic_range_eV": 0.72, "absorption_of_a_small_sphere_in_water_um2_per_um3": {"400 to 700 nm": 11, "700 to 1350 nm": 11}, "mean_interband_ε2_from_800_to_2500_nm": 3.9}, "ground_state": {"method": "r²SCAN+rVV10", "program": "dft", "energy_above_hull_meV_per_atom": 125, "magnetic_order": "none"}, "notes_on_the_results": {"notes": ["The free electrons' plasma energy is 3.24 eV (4.0 across c and 0.5 along c). The plasmon is given for light polarised across c, where the crystal conducts best. That polarisation's ε₁ first rises through zero at 1.28 eV, but with an ε₂ of 5.1 that is too damped to count as a plasmon. The lowest zero that is sharp, or has little loss, is the plasmon at 12.67 eV.", "Up to 8 eV, the mean ε₂ of the transitions between bands has local peaks of 5.9 at 1.6 eV, 4.1 at 2.4 eV and 13 at 4.4 eV. For light polarised across c, the ε₂ of the transitions between bands is already over 1 at 0.3 eV, the lowest energy that is looked at, so no onset is given. A clear window, in which it stays under 1 just above the plasmon, is looked for only where the plasmon lies under 5 eV.", "At 633 nm, depending on the polarisation, it reflects 21% across c and 24% along c, a contrast of 3 points.", "Between 0.5 and 5 eV, a small sphere of it in water absorbs with its most prominent peak at 1.14 eV, where its cross-section for each volume is 16 μm² per μm³ and ε is −3.0 + 5.0i for the polarisation that absorbs most. By 5 eV that cross-section has risen further, to 56. The sphere's plasmon needs ε₁ near −3.5 and a small ε₂.", "From 0.34 eV to 1.06 eV the crystal is hyperbolic: ε₁ is negative for one polarisation and positive for another, and in both larger in size than ε₂. The loss matters least at 0.47 eV, where ε is −58 + 25i across c and 4.8 + 0.48i along c. Its lower end is set by the positive ε₁, and just beyond it ε is 2.1 + 2.5i along c. Its upper end is set by the negative ε₁, and just beyond it ε is −5.0 + 5.2i across c."]}, "run_times": {"this_property": ["r²SCAN+rVV10 single point with independent-particle optics (11 atoms, 144 k-points, 201 bands, k·p interpolation between the k-points): 3.2 min on 4 vCPUs (Intel Xeon)."]}}